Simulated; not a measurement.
{"formula": "Rb2PtUO6", "space_group": "Fm-3m", "property": "refractive index and optical absorption", "method": {"name": "r²SCAN by independent particles, moved to HSE06's gap, without excitons, local fields, phonons or spin–orbit coupling", "program": "dft", "known_error": "In our tests on 54 crystals with direct gaps over 1.2 eV, it missed the refractive index measured below the gap by 3% on average, while Abbe numbers were about a quarter too high, and absorption near the edge was often only half the measured."}, "notes": ["If this gap lies between the filled and the empty d levels of Pt, excitations within that shell can absorb light far below it.", "The onsets share the error of HSE06's gap. In our three tests on gaps that end in an empty f level, HSE06 without spin–orbit coupling lay 0 to 1.1 eV above the measured optical gap.", "The remaining notes are on the crystal's structure and ground state.", "Where empty 5f levels set the gap, that in r²SCAN can be far narrower than a hybrid functional's, and we haven't tested it against measurement.", "With spin–orbit coupling a gap in r²SCAN is usually too narrow, so it needn't be nearer the real one than the gap without."], "caution": "Some of these results are doubtful; see the notes after them.", "structure": {"cell": {"a": 8.244}, "sites": [["Rb", "8c", 0.25, 0.25, 0.25], ["Pt", "4a", 0, 0, 0], ["U", "4b", 0.5, 0.5, 0.5], ["O", "24e", 0.2468, 0, 0]], "relaxed_in": "r²SCAN", "starting_structure": "a calculated one from the Alexandria database"}, "values": {"refractive_index_at_long_wavelengths": 2.47, "electronic_permittivity": 6.13, "refractive_index_at_589_nm": 2.65, "abbe_number": 9.9, "onset_of_direct_absorption_at_1_per_μm_eV": 3.16, "onset_above_band_gap_eV": 0.44, "onset_of_direct_absorption_at_10_per_μm_eV": 3.38, "direct_absorption_at_589_nm_per_μm": 0, "efficiency_of_an_ideal_solar_cell_0.5_μm_thick_by_direct_absorption_percent": 3.8}, "ground_state": {"method": "r²SCAN", "program": "dft", "energy_above_hull_meV_per_atom": 42, "magnetic_order": "none"}, "notes_on_the_results": {"notes": ["Every transition is moved up by 1.40 eV, which makes the least direct gap 2.79 eV, as in HSE06. The band gap in HSE06 is 2.72 eV, and without phonons nothing is absorbed between the two.", "The transition across r²SCAN's least direct gap, at X, is weak: its Kane energy 2|p|²/m is 0.01 eV, as a mean over polarisations. That is summed over the 2 transitions within about 0.03 eV of the lowest. The first transition at that point whose mean Kane energy is 1 eV or more lies 2.18 eV higher.", "Direct absorption that is under 1 per μm, but can still matter in a thick piece, begins at the least direct gap of 2.79 eV.", "Up to 10 eV, the mean ε₂, smoothed by 0.1 eV, has 5 peaks, of which the lowest in energy and the most prominent are 6.2 at 3.6 eV, 13 at 4.5 eV, 8.7 at 6.5 eV and 6.4 at 7.3 eV.", "Sunlight (AM1.5G) offers 3.8 mA/cm² above the band gap of 2.72 eV, of which a film 500 nm thick on a mirror, with no reflection at its front, absorbs 1.7 by direct transitions. With only the radiative loss of a perfect absorber with that gap, a film's efficiency would be 3.8%. That is as uncertain as the absorption near the edge.", "The shift exceeds the gap that it corrects, so the strength of the absorption near the edge is uncertain. With an empty 5f shell, the real absorption can begin far under HSE06's gap. UO₃'s begins about 1 eV under it (Wei et al., Chem. Sci. 16, 6744, 2025), and uranyl salts absorb from 2.5 eV (Skrodzki et al., Sci. Rep. 8, 11629, 2018), though our HSE06 gives UO₂F₂ a gap of 5.0 eV. If p, d or f levels of Pt and uranium form a band edge, spin–orbit coupling mixes them, which can brighten a weak or forbidden transition, though not one that parity forbids. r²SCAN misplaces the f levels of uranium, so the transitions from or to them are unreliable.", "Spin–orbit coupling, which is left out, narrows the least direct gap by 0.25 eV, and may move the onsets by as much. The Abbe number would be lower, with the edge so near to blue light."]}, "run_times": {"this_property": ["HSE06 single point with band energies, 2 runs (10 atoms, 5×5×5 k-mesh): 26 s (bands at 1 k-point) and 44 s (bands at 3 k-points) on 16 vCPUs (Intel Xeon).", "r²SCAN single point with independent-particle optics (10 atoms, 5×5×5 k-mesh, 91 bands, k·p interpolation between the k-points): 66 s on 4 vCPUs (Intel Xeon).", "r²SCAN single point with independent-particle optics (10 atoms, 5×5×5 k-mesh, 1 k-point for the optics, 31 empty bands): 12 s on 4 vCPUs (Intel Xeon).", "Together these used 24 vCPU-minutes."]}}